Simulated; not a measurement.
{"material": "AlN with Zn on 33.3% of the cation sites and V on 16.7% of the cation sites, stress-free", "wanted": "its permittivity, stiffness and piezoelectric constants", "series": ["AlN with 16 X on cation sites and 8 V on cation sites, in a cell of 48 formula units, stress-free: the element X changes", "AlN with 16 Zn on cation sites and 8 X on cation sites, in a cell of 48 formula units, stress-free: the element X changes", "AlN with 2n Zn on cation sites and n V on cation sites, in a cell of 48 formula units, stress-free: the number n changes"], "method": "Plane-wave PAW DFT in our DFT code, at 0 K, in a neutral periodic cell of 48 formula units, Al24Zn16V8N48, with a smooth cutoff centred at 570 eV (510 in HSE06). Structures were searched with the learned potential PET-MAD, and relaxed on the forces of r²SCAN+rVV10. The cations are in one fixed quasi-random arrangement. The cell's a and c are relaxed, and it keeps its hexagonal shape. Values in r²SCAN, PBEsol, LDA and HSE06 are each relaxed again in that functional, on its own lattice. Gaps are between the last filled and the first empty level on four k-points that include Γ, after a search for lower electronic states. Optical permittivities and Born charges are by perturbation theory, on k-points that our DFT code refines. The ions' harmonic response, the stiffness and the Berry phases are by finite differences on the k-point (¼, ¼, ¼), and in HSE06 on those four points.", "definitions": "Permittivities are relative and at fixed strain, stiffnesses are at fixed field, and piezoelectric constants are the proper ones. All are those of one domain, with no part from moving walls, hopping defects or a change of phase. Axis 3 is c, from a cation to the anion that it bonds along c, and the tensors are averaged about it. d33f = e33/C33 and e31f = e31 − e33·C13/C33 are a clamped film's, kt² = e33²/(e33² + ε₀·ε33·C33), and the sound speed is the longitudinal one at open circuit. The effective polar frequency is that at which one vibration with all the Born charges' strength would give the ions' part of the permittivity. The shifts are means along axis 3, for a field or a strain along it, and linearity is tested only there. Coordinations are Hoppe's effective ones.", "known_errors": ["Mean errors of r²SCAN+rVV10 against measurements at room temperature, with marks that were set beforehand: undoped wurtzites' stiffness, 5% on 15 values (mark 10%); undoped wurtzites' piezoelectric constants, 17% on 6 values (mark 20%); undoped wurtzites' static permittivity, 8% on 5 values (mark 15%); AlScN's stiffness, 5% on 14 values (mark 10%) and 8% on 6 changes with doping (mark 50%); AlScN's piezoelectric constants e, 10% on 11 values (mark 20%) and 22% on 2 changes with doping (mark 50%); AlScN's piezoelectric constants d, 13% on 7 values (mark 30%); d33 in wurtzite alloys other than AlScN, 57% on 4 values (mark 30%), which misses; their gain in d33, 37% on 6 changes with doping (mark 50%); AlN alloys' coupling, 36% on 7 values (mark 30%) and 65% on 2 changes with doping (mark 50%), which misses; AlN alloys' sound speed, 6% on 5 values (mark 7%) and 20% on 3 changes with doping (mark 50%); AlN alloys' static permittivity, 19% on 8 values (mark 20%); wurtzites' optical permittivity, 12% on 11 values (mark 10%) and 37% on 5 changes with doping (mark 50%), which misses.", "For AlN and its alloys alone, the sizes were off by these amounts: static permittivity −35 to +15% (9 values); constants e −13 to +24% (14 values); constants d −22 to +28% (9 values); coupling −4 to +94% (7 values); stiffness −16 to +14% (19 values); optical permittivity −6 to −3% (3 values).", "Most alloys' measured values are films' or resonators', and laboratories differ by up to about half, so that error may not all be the method's. Strained films, GaN's piezoelectric constants and hosts other than AlN, GaN and ZnO weren't checked against measurements.", "Against denser k-meshes, in three alloys, the semilocal permittivities, stiffnesses and e33 moved by 0.2% at most, and the shears' e by under 2%.", "In 8 polar cells VASP, along our DFT code's patterns of shifts, differed on average by 12.6% in the ions' part of ε33, 1.2% in e33 and 0.3% in C33.", "In 12 nitride alloys, the standard deviation between two or three quasi-random arrangements was 0 to 8% in e33, 1 to 12% in d33f and 0 to 5% in ε33."], "phases": {"wurtzite": {"static_permittivity_33": {"HSE06": 14.48}, "static_permittivity_11": {"HSE06": 11.9}, "optical_permittivity_33": {"HSE06": 6.09}, "optical_permittivity_11": {"HSE06": 5.76}, "e33_C_per_m2": {"HSE06": 1.27}, "e31_C_per_m2": {"HSE06": -0.38}, "e15_C_per_m2": {"HSE06": -0.09}, "d33_pm_per_V": {"HSE06": 6.8}, "d31_pm_per_V": {"HSE06": -2.5}, "d15_pm_per_V": {"HSE06": -1.1}, "d33f_pm_per_V": {"HSE06": 4.81}, "e31f_C_per_m2": {"HSE06": -0.88}, "thickness_coupling_kt2_percent": {"HSE06": 4.5}, "C33_GPa": {"HSE06": 264}, "C11_GPa": {"HSE06": 303}, "C12_GPa": {"HSE06": 127}, "C13_GPa": {"HSE06": 104}, "C44_GPa": {"HSE06": 79}, "sound_speed_along_c_km_per_s": {"HSE06": 7.99}, "gap_eV": {"r²SCAN+rVV10": 0.22, "r²SCAN": 0.23, "PBEsol": 0.15, "LDA": 0.12, "HSE06": 1.23}, "lattice_constants_A": {"r²SCAN+rVV10": [3.166, 5.06], "r²SCAN": [3.172, 5.072], "PBEsol": [3.168, 5.06], "LDA": [3.14, 5.013], "HSE06": [3.174, 5.071]}, "no_value": {"r²SCAN+rVV10": "Its gap is under 0.3 eV, so no response was calculated.", "r²SCAN": "Its gap is under 0.3 eV, so no response was calculated.", "PBEsol": "Its gap is under 0.3 eV, so no response was calculated.", "LDA": "Its gap is under 0.3 eV, so no response was calculated."}, "what_explains_them_in_r²SCAN+rVV10": {"c_over_a": 1.599, "mean_u": 0.3812, "least_and_most_buckling_of_a_column_A": [0.46, 0.75], "volume_per_cation_site_A3": 21.96, "density_g_per_cm3": 4.37, "by_element": {"Al": {"coordination": 3.9, "bond_A": 1.887, "bader_charge_e": 2.5}, "V": {"coordination": 3.8, "bond_A": 1.822, "bader_charge_e": 1.98}, "Zn": {"coordination": 3.8, "bond_A": 2.0, "bader_charge_e": 1.12}, "N": {"coordination": 3.7, "bond_A": 1.9, "bader_charge_e": -1.95}}, "largest_shear_stress_that_the_held_shape_leaves_GPa": 0.2}}}, "changes": {"from": "AlN, stress-free", "the wurtzite phase's static permittivity along c": {"HSE06": 5.33, "methods_agree_on_the_sign": "only one method"}, "the wurtzite phase's e33, in C/m²": {"HSE06": -0.26, "methods_agree_on_the_sign": "only one method"}, "the wurtzite phase's d33 with its plane clamped, in pm/V": {"HSE06": 0.79, "methods_agree_on_the_sign": "only one method"}, "the wurtzite phase's thickness coupling kt², in %": {"HSE06": -2.6, "methods_agree_on_the_sign": "only one method"}, "the wurtzite phase's C33, in GPa": {"HSE06": -117, "methods_agree_on_the_sign": "only one method"}}, "r²SCAN+rVV10_structure_of_the_wurtzite_phase": {"cell_A": [[9.497, 0.0, 0.0], [0.0, 10.966, 0.0], [0.0, 0.0, 10.12]], "fractional_positions": {"Al": "0.9951 0.0056 0.9953; 0.1617 0.2521 0.9932; 0.9952 0.9977 0.5005; 0.1696 0.2532 0.4989; 0.9973 0.1701 0.7533; 0.1620 0.4213 0.7558; 0.0002 0.6625 0.2468; 0.9990 0.4941 0.5038; 0.9874 0.6604 0.7504; 0.3342 0.1635 0.2561; 0.5042 0.4209 0.2524; 0.4972 0.2528 0.4963; 0.4968 0.9211 0.2556; 0.5065 0.9153 0.7549; 0.8305 0.2514 0.9894; 0.6667 0.9975 0.5015; 0.8339 0.2530 0.5011; 0.6686 0.1619 0.7517; 0.8302 0.4162 0.7503; 0.6703 0.5001 0.9959; 0.8318 0.9187 0.2516; 0.6690 0.4935 0.5036; 0.8321 0.7519 0.4991; 0.6702 0.6607 0.7520", "V": "0.0027 0.1641 0.2466; 0.1629 0.7500 0.4951; 0.1627 0.9211 0.7465; 0.3313 0.1689 0.7468; 0.3324 0.6693 0.2497; 0.3355 0.6661 0.7480; 0.6664 0.1664 0.2503; 0.6695 0.6664 0.2507", "Zn": "0.1607 0.4223 0.2566; 0.9966 0.5002 0.9989; 0.1622 0.7478 0.9922; 0.1752 0.9175 0.2476; 0.3403 0.9998 0.0026; 0.5073 0.2509 0.9939; 0.3403 0.0025 0.4970; 0.5041 0.4208 0.7665; 0.3268 0.4967 0.9983; 0.5104 0.7502 0.9911; 0.3350 0.4913 0.5027; 0.5051 0.7534 0.5020; 0.6655 0.0012 0.9948; 0.8390 0.4213 0.2565; 0.8352 0.7472 0.9938; 0.8233 0.9091 0.7625", "N": "0.9947 0.0074 0.1920; 0.1622 0.2334 0.1858; 0.0012 0.1630 0.4321; 0.1573 0.4117 0.4515; 0.0140 0.0086 0.6861; 0.1665 0.2492 0.6895; 0.9991 0.1684 0.9396; 0.1641 0.4065 0.9359; 0.9987 0.5078 0.1942; 0.1713 0.7405 0.1953; 0.0028 0.6685 0.4428; 0.1547 0.9057 0.4527; 0.9981 0.4974 0.6898; 0.1632 0.7524 0.6828; 0.0021 0.6668 0.9270; 0.1557 0.9278 0.9178; 0.3426 0.0062 0.1976; 0.5064 0.2476 0.2081; 0.3309 0.1772 0.4393; 0.5115 0.4131 0.4371; 0.3294 0.0008 0.7016; 0.4944 0.2377 0.6864; 0.3240 0.1733 0.9185; 0.5050 0.4221 0.9623; 0.3427 0.5144 0.2073; 0.5013 0.7508 0.2045; 0.3198 0.6754 0.4337; 0.5104 0.9201 0.4363; 0.3241 0.5097 0.6998; 0.5002 0.7467 0.6977; 0.3325 0.6683 0.9159; 0.4990 0.9168 0.9338; 0.6655 0.0086 0.2096; 0.8357 0.2368 0.1896; 0.6698 0.1672 0.4361; 0.8340 0.4137 0.4523; 0.6584 0.0031 0.6842; 0.8345 0.2459 0.6865; 0.6759 0.1697 0.9325; 0.8231 0.4097 0.9355; 0.6625 0.5126 0.1924; 0.8297 0.7506 0.2103; 0.6773 0.6573 0.4293; 0.8345 0.9179 0.4402; 0.6725 0.5010 0.6857; 0.8300 0.7411 0.6805; 0.6702 0.6559 0.9339; 0.8419 0.9204 0.9567"}}, "run_times": ["one phase's search with PET-MAD, and its r²SCAN+rVV10 relaxations in our DFT code, 2 runs (96 atoms): 126 to 141 s each on 8 vCPUs (AMD EPYC).", "r²SCAN+rVV10 relaxations and responses to fields and strains, for 1 phase, in our DFT code (96 atoms): 13 s on one H200.", "the phases relaxed again in r²SCAN, in our DFT code, with steps from PET-MAD (96 atoms): 33 s on 8 vCPUs (AMD EPYC).", "r²SCAN relaxations and responses to fields and strains, for 1 phase, in our DFT code (96 atoms): 12 s on one H200.", "the phases relaxed again in PBEsol, in our DFT code, with steps from PET-MAD (96 atoms): 43 s on 8 vCPUs (AMD EPYC).", "PBEsol relaxations and responses to fields and strains, for 1 phase, in our DFT code (96 atoms): 8 s on one H200.", "the phases relaxed again in LDA, in our DFT code, with steps from PET-MAD (96 atoms): 40 s on 8 vCPUs (AMD EPYC).", "LDA relaxations and responses to fields and strains, for 1 phase, in our DFT code (96 atoms): 12 s on one H200.", "HSE06 relaxations and responses to fields and strains, for 1 phase, in our DFT code (96 atoms): 178 s on one H200."]}